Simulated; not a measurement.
{"formula": "RuIrO4", "space_group": "Cmmm", "property": "electron–phonon coupling and superconductivity", "method": {"name": "An attempt at harmonic phonons and their coupling to the electrons by linear response in r²SCAN, without spin–orbit coupling, and then at the isotropic Eliashberg equations, with an assumed μ* of 0.13, the conventional value (arXiv:cond-mat/9604124), which we take at the phonons' root mean square energy", "program": "dft", "known_error": "In our tests on 39 superconductors it gave 0.3 to 5.5 times the measured transition temperature, and typically 1.3 times, on 20 its λ was typically 1.5 times the value inferred from experiment, and a few metals that hardly superconduct, or don't, got transitions of up to 12 K."}, "notes": ["With an eighth of the points on the mesh for the Fermi surface, λ comes out within 1%. The full mesh's density of states is within 3% of the converged one. The phonons' own mesh wasn't refined. At q = (0, 0, 0.5), q = (0, 1, 0.5) and q = (0.5, 0.5, 0) in the reciprocal axes of the cell that is given, where a distortion would double the primitive cell, the phonons are merely interpolated, so an instability there could be missed.", "Spin–orbit coupling is left out, which may matter with Ir.", "The remaining notes are on the crystal's structure and ground state.", "Without a U, r²SCAN can turn an insulating oxide or halide with moments into a metal.", "The magnetic orders were compared without spin–orbit coupling, which is strong on Ru, and can change which is lowest.", "r²SCAN can give a metal moments that are too large, or that the real one lacks, and can choose the wrong order."], "caution": "Some of these results are doubtful; see the notes after them.", "values": {"electron_phonon_coupling_lambda": null, "superconducting_temperature_K": null}, "structure": {"cell": {"a": 6.344, "b": 6.348, "c": 3.137}, "sites": [["Ru", "2a", 0, 0, 0], ["Ir", "2c", 0.5, 0, 0.5], ["O", "4g", 0.307, 0, 0], ["O", "4j", 0, 0.1919, 0.5]], "relaxed_in": "r²SCAN", "starting_structure": "a calculated one from the Open Quantum Materials Database"}, "ground_state": {"method": "r²SCAN", "program": "dft", "energy_above_hull_meV_per_atom": 0, "magnetic_order": "antiferromagnetic"}, "notes_on_the_results": {"notes": ["No value is given. The ground state has moments, which a run in PBEsol didn't keep, and this calculation is of the crystal without them.", "The run's numbers follow all the same. They may be far off.", "The DFT code relaxed the crystal again in r²SCAN, where its volume is 0.3% smaller. Linear response gave its harmonic phonons and their coupling to the electrons, on a mesh that stands for a supercell 11 Å wide. The electrons' smearing of 0.4 eV, with which the phonons were calculated, can hide a weak charge-density wave. For the sums over the Fermi surface, the phonons and their coupling were interpolated onto a much denser mesh.", "Coupling: λ = 0.20, with 0.47 states per eV per atom at r²SCAN's Fermi level. The density of states is averaged over much less than 0.1 eV, and a mean over that range differs from it. The phonons that couple have a logarithmic mean of 49.6 meV and a root mean square of 62.3 meV, so λ⟨ω²⟩ = 788 meV². That product goes inversely as the mass of the atoms that move, so it weighs light atoms most, and compares the strength of scattering only between crystals of like masses. The highest phonon is 92.7 meV.", "Phonons under 64.8 meV give half of λ. By wavevector, the 42% of the zone that couples most strongly gives half. The three lowest of the 18 branches give 17%. By the atoms that move, Ru gives 0.03, Ir gives 0.03 and O gives 0.14.", "Transition: the isotropic Eliashberg equations give none down to 0.1 K with an assumed repulsion of μ* = 0.13, or even 0.10.", "The coupling makes the electrons 1 + λ = 1.20 times as heavy, and with that their heat capacity over the temperature is γ = 8.03 mJ/(mol K²) per formula unit. The bands alone give a plasma energy of E = 3.5 eV and a Fermi speed of v = 0.32 × 10⁶ m/s, in the mean over directions. With no isotropic transition, no gap, penetration depth or coherence length is given.", "The remaining notes are on the crystal's structure and ground state.", "The crystal's relaxation began in space group P2/m with 6 atoms in the primitive cell, and ended within 0.03 Å of the higher symmetry of space group Cmmm."]}, "run_times": {"this_property": ["r²SCAN single point, 2 runs (6 atoms): 4 s (144 k-points) and 9 s (1,440 k-points) on 4 vCPUs (AMD EPYC).", "r²SCAN relaxation (6 atoms, 600 k-points, 6 steps): 9 s on 4 vCPUs (AMD EPYC).", "r²SCAN DFPT electron–phonon coupling with its ground state, Boltzmann resistivity and Eliashberg equations (6 atoms, 648 k-points, 24-point q-mesh, 12,288-point fine k- and q-mesh): 32 min on 60 vCPUs (Intel Xeon).", "Together these used 32 vCPU-hours."]}}